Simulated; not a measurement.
{"formula": "EuOs4Sb12", "space_group": "Im-3", "property": "relaxed structure and ground state", "method": {"name": "r²SCANh", "program": "our DFT code", "in_general": "The crystal is relaxed with density functional theory in our DFT code, a plane-wave PAW code, using r²SCANh, a hybrid of r²SCAN with a tenth of exact exchange, with spin. DFT starts from a learned potential's guess (PET-MAD or PET-OMat) where that lies near the starting structure, and from the starting structure too where the guess goes far. A few collinear magnetic orders are tried wherever a moment survives, and the relaxation keeps the starting symmetry unless such an order lowers it. All this is at 0 K, for perfectly ordered crystals, without zero-point energy, spin–orbit coupling, a Hubbard U or long-range dispersion forces. Here r²SCAN relaxes each crystal first and searches its magnetic orders. r²SCANh then relaxes it again on a coarser k-mesh, and its energy is corrected to the usual mesh by the change that r²SCAN shows between the two. That leaves an error of about 2 meV per atom in an insulator, and up to 20 in a metal. Where both functionals give a crystal no moments and a gap of over 0.15 eV, and r²SCAN shows that the coarser mesh displaces its structure, that is corrected in the same way.", "caveats": ["With divalent europium a hybrid's gap can depend on the code. In HSE06, on the same structures of 18 such crystals, VASP's gap was 6 to about 75% narrower than that of our DFT code, with a median of 13%. The difference was mostly about 0.2 eV, so it matters most in narrow gaps. Our DFT code is probably nearer to HSE06's own result, since its all-electron and PAW gaps agreed within 3% in three such crystals, though no independent code has confirmed that."]}, "notes": ["Eu's 4f electrons are in the valence. Functionals often place such levels poorly, and we haven't tested r²SCANh on them."], "caution": "Some of these results are doubtful; see the notes after them.", "values": {"volume_Å3_per_atom": 23.9, "density_g_per_cm3": 9.7, "formation_energy_eV_per_atom": -0.247, "band_gap_eV": 0.39, "magnetic_order": "antiferromagnetic", "net_spin_moment_μB_per_formula_unit": 0.0, "largest_atomic_spin_moment_μB": 6.94}, "structure": {"cell": {"a": 9.332}, "sites": [["Eu", "2a", 0, 0, 0], ["Os", "8c", 0.25, 0.25, 0.25], ["Sb", "24g", 0, 0.1574, 0.3428]], "relaxed_in": "r²SCANh", "starting_structure": "a calculated one from the Materials Project", "before_relaxation": {"space_group": "Im-3", "cell": {"a": 9.659}, "sites": [["Eu", "2a", 0, 0, 0], ["Os", "8c", 0.25, 0.25, 0.25], ["Sb", "24g", 0, 0.1569, 0.3396]]}}, "notes_on_the_results": {"notes": ["Relaxed EuOs₄Sb₁₂: space group Im-3, 17 atoms in the primitive cell, 23.90 Å³ per atom, 9.70 g/cm³", "Neighbours: Eu has 12 Sb at 3.52 Å. Os has 6 Sb at 2.63 Å [octahedron, angles 84 to 96°]. Sb has 2 Os at 2.63 Å (125° apart), 2 Sb at 2.93 and 2.94 Å and 1 Eu at 3.52 Å.", "Formation energy: −0.247 eV per atom, from distorted bcc Eu (space group Cmme, antiferromagnetic in the lowest state that our search found in r²SCANh), hcp Os (space group P6_3/mmc) and rhombohedral Sb (space group R-3m).", "Magnetism: antiferromagnetic, with no net moment. Spins are opposed in all of the Eu–Eu pairs at 8.08 Å and in none at 9.33 Å. The spins form alternating (100) layers, 4.7 Å apart. The moments within atomic spheres, whose radii are about 0.4 of each atom's shortest bond and so grow with it, are Eu ±6.94 μB. With these spins parallel, the net moment is 6.98 μB per formula unit, which counts the spin outside the spheres too. r²SCAN searched the magnetic orders from three collinear starts, and its best with opposed spins was then relaxed in r²SCANh, as were parallel spins. In r²SCANh it lies 3.5 meV per Eu below them. In r²SCAN itself, the best order with opposed spins lies 21 meV per Eu above parallel spins.", "r²SCANh began from r²SCAN's result, and ran on a coarser k-mesh. r²SCAN makes this crystal a metal, unlike r²SCANh, so it can't correct the energy for that mesh, which may leave it off by a few meV per atom.", "r²SCAN had relaxed the crystal to 24.21 Å³ per atom.", "Band gap (r²SCANh): 0.39 eV on the run's own k-mesh. The search for edges between its points didn't find this state of the orbitals again, so the gap may be smaller."], "on_the_method": {"caveats": ["The search for edges between its points didn't find this state of the orbitals again, so the gap may be smaller."]}}, "run_times": {"this_calculation": ["Our DFT code, r²SCAN single point, 5 runs (spin-polarised): from 14 s (17 atoms, 3×3×3 k-mesh) to 38 s (34 atoms, 4 k-points) on 4 vCPUs (Intel Xeon), summing to 2.0 min.", "Our DFT code, r²SCAN single point, 9 runs (spin-polarised): from 9 s (17 atoms, 5×5×5 k-mesh, light settings) to 52 s (34 atoms, 64 k-points, light settings) on 16 vCPUs, summing to 3.5 min.", "Our DFT code, r²SCAN relaxation, 2 runs (spin-polarised): 24 s (17 atoms, 5×5×5 k-mesh, 5 steps) and 52 s (34 atoms, 54 k-points, 3 steps) on 16 vCPUs.", "Our DFT code, r²SCANh single point, 2 runs (17 atoms, 2×2×2 k-mesh, spin-polarised): 82 to 97 s each on 16 vCPUs (AMD EPYC).", "Our DFT code, r²SCANh single point, 4 runs (34 atoms, spin-polarised): from 2.7 min (4 k-points) to 6.3 min (2×2×2 k-mesh) on 32 vCPUs (AMD EPYC), summing to 18 min.", "Our DFT code, PBEsol+U single point, 8 runs (spin-polarised): from 7 s (17 atoms, 2×2×2 k-mesh) to 28 s (34 atoms, 4 k-points) on 4 vCPUs (Intel Xeon), summing to 2.2 min.", "Our DFT code, PBEsol+U search for the lowest filling of the orbitals, 4 runs (spin-polarised, light settings): from 14 s (17 atoms, 2×2×2 k-mesh) to 95 s (34 atoms, 4 k-points) on 4 vCPUs (Intel Xeon), summing to 4.1 min.", "Our DFT code, r²SCANh single point, 2 runs (34 atoms, 4 k-points, spin-polarised): 52 to 79 s each on 32 vCPUs (AMD EPYC).", "Our DFT code, r²SCANh relaxation (17 atoms, 2×2×2 k-mesh, spin-polarised, 4 steps): 6.3 min on 16 vCPUs (Intel Xeon).", "Our DFT code, r²SCANh relaxation, 2 runs (34 atoms, 4 k-points, spin-polarised): 25 s (2 steps) and 48 s (4 steps) on 32 vCPUs (AMD EPYC).", "Our DFT code, r²SCAN single point with band energies (34 atoms, 108 k-points, bands at 32 k-points, spin-polarised): 58 s on 16 vCPUs (AMD EPYC).", "Together these used 16 vCPU-hours."]}}